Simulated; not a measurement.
{"formula": "Cu2MgO4", "space_group": "I4_1/amd", "property": "infrared spectrum", "method": {"name": "r²SCAN, from the harmonic vibrations at Γ and the Born charges", "program": "dft", "known_error": "In our tests of r²SCAN on 200 measured infrared and Raman lines of 41 crystals, half of the frequencies were within 1.6% and nine in ten within 7%, soft ones worst, but no intensity was compared with a measurement."}, "notes": ["By symmetry, the optical modes are 2A1g + 3B1g + B2g + 4Eg, seen in Raman spectra alone; 4A2u + 6Eu, seen in infrared spectra alone; and 2A1u + A2g + 2B1u + 4B2u, seen in neither.", "Only a few kinds of bond are examined in naming a mode's motion, so it may also stretch others.", "The lines are at their harmonic, transverse frequencies. Stability away from Γ wasn't calculated. Intensities are areas, averaged over directions and for a mole of the formula as it's written. A relative one has the largest as 100, and is null where symmetry forbids the line. Brackets give the direction of the field that is absorbed. Only the main shares of the kinetic energy are given.", "The remaining notes are on the crystal's structure and ground state.", "In our tests on oxides and fluorides of Cu or Ag that is beyond divalent, the gap in r²SCAN was typically 45 to 65% narrower than HSE06's, which may itself be too wide."], "caution": "The crystal's structure or ground state is in some doubt; see the notes after the results.", "values": {"infrared_active_lines": 10, "strongest_line_cm-1": 619, "its_intensity_km_per_mol": 2094, "total_intensity_km_per_mol": 3408, "highest_polar_longitudinal_frequency_cm-1": 744, "lines": [{"frequency_cm-1": 80, "symmetry": "Eu (⊥ c)", "relative_intensity": 0, "raman_active": false, "kinetic_energy": "Cu 63%, O 29%"}, {"frequency_cm-1": 149, "symmetry": "B2u", "relative_intensity": null, "raman_active": false, "kinetic_energy": "Cu 88%"}, {"frequency_cm-1": 169, "symmetry": "B1g", "relative_intensity": null, "raman_active": true, "kinetic_energy": "O 74%, Mg 26%"}, {"frequency_cm-1": 169, "symmetry": "Eu (⊥ c)", "relative_intensity": 0, "raman_active": false, "kinetic_energy": "Cu 97%"}, {"frequency_cm-1": 184, "symmetry": "Eg", "relative_intensity": null, "raman_active": true, "kinetic_energy": "O 75%, Mg 25%"}, {"frequency_cm-1": 245, "symmetry": "Eu (⊥ c)", "relative_intensity": 6, "raman_active": false, "kinetic_energy": "O 64%, Mg 30%"}, {"frequency_cm-1": 245, "symmetry": "A2u (∥ c)", "relative_intensity": 0, "raman_active": false, "kinetic_energy": "Cu 41%, Mg 36%, O 24%"}, {"frequency_cm-1": 248, "symmetry": "A1g", "relative_intensity": null, "raman_active": true, "kinetic_energy": "O 100%"}, {"frequency_cm-1": 255, "symmetry": "B1u", "relative_intensity": null, "raman_active": false, "kinetic_energy": "Cu 76%, O 24%"}, {"frequency_cm-1": 275, "symmetry": "A1u", "relative_intensity": null, "raman_active": false, "kinetic_energy": "Cu 80%, O 20%"}, {"frequency_cm-1": 310, "symmetry": "Eg", "relative_intensity": null, "raman_active": true, "kinetic_energy": "Mg 61%, O 39%"}, {"frequency_cm-1": 347, "symmetry": "A2u (∥ c)", "relative_intensity": 9, "raman_active": false, "kinetic_energy": "O 50%, Cu 38%"}, {"frequency_cm-1": 380, "symmetry": "B2u", "relative_intensity": null, "raman_active": false, "kinetic_energy": "O 52%, Cu 48%"}, {"frequency_cm-1": 403, "symmetry": "Eu (⊥ c)", "relative_intensity": 12, "raman_active": false, "kinetic_energy": "Mg 47%, O 37%, Cu 16%"}, {"frequency_cm-1": 419, "symmetry": "B2u", "relative_intensity": null, "raman_active": false, "kinetic_energy": "O 53%, Cu 47%"}, {"frequency_cm-1": 430, "symmetry": "B1g", "relative_intensity": null, "raman_active": true, "kinetic_energy": "Mg 65%, O 35%"}, {"frequency_cm-1": 445, "symmetry": "A2u (∥ c)", "relative_intensity": 10, "raman_active": false, "kinetic_energy": "Cu 46%, Mg 37%, O 17%"}, {"frequency_cm-1": 487, "symmetry": "A2g", "relative_intensity": null, "raman_active": false, "kinetic_energy": "O 100%", "motion": "stretches Cu–O"}, {"frequency_cm-1": 487, "symmetry": "B2g", "relative_intensity": null, "raman_active": true, "kinetic_energy": "O 100%", "motion": "stretches Cu–O"}, {"frequency_cm-1": 562, "symmetry": "Eg", "relative_intensity": null, "raman_active": true, "kinetic_energy": "O 86%", "motion": "stretches Cu–O"}, {"frequency_cm-1": 600, "symmetry": "Eg", "relative_intensity": null, "raman_active": true, "kinetic_energy": "O 100%", "motion": "stretches Cu–O"}, {"frequency_cm-1": 601, "symmetry": "B1u", "relative_intensity": null, "raman_active": false, "kinetic_energy": "O 76%, Cu 24%", "motion": "stretches Cu–O"}, {"frequency_cm-1": 617, "symmetry": "A1u", "relative_intensity": null, "raman_active": false, "kinetic_energy": "O 80%, Cu 20%", "motion": "stretches Cu–O"}, {"frequency_cm-1": 619, "symmetry": "Eu (⊥ c)", "relative_intensity": 100, "raman_active": false, "kinetic_energy": "O 68%, Cu 32%", "motion": "stretches Cu–O"}, {"frequency_cm-1": 689, "symmetry": "A2u (∥ c)", "relative_intensity": 3, "raman_active": false, "kinetic_energy": "O 80%, Cu 16%", "motion": "stretches Cu–O"}, {"frequency_cm-1": 689, "symmetry": "A1g", "relative_intensity": null, "raman_active": true, "kinetic_energy": "O 100%", "motion": "stretches Cu–O"}, {"frequency_cm-1": 690, "symmetry": "B1g", "relative_intensity": null, "raman_active": true, "kinetic_energy": "O 91%", "motion": "stretches Cu–O"}, {"frequency_cm-1": 696, "symmetry": "B2u", "relative_intensity": null, "raman_active": false, "kinetic_energy": "O 84%, Cu 16%", "motion": "stretches Cu–O"}, {"frequency_cm-1": 708, "symmetry": "Eu (⊥ c)", "relative_intensity": 21, "raman_active": false, "kinetic_energy": "O 73%, Cu 26%", "motion": "stretches Cu–O"}]}, "structure": {"origin_choice": 2, "cell": {"a": 5.409, "c": 10.755}, "sites": [["Cu", "8c", 0, 0, 0], ["Mg", "4b", 0, 0.25, 0.375], ["O", "16h", 0, 0.0241, 0.7466]], "relaxed_in": "r²SCAN", "starting_structure": "a calculated one from the Materials Project"}, "ground_state": {"method": "r²SCAN", "program": "dft", "energy_above_hull_meV_per_atom": 46, "magnetic_order": "none"}, "notes_on_the_results": {"notes": ["The Born charges, as means over directions and each element's atoms, are 2.07 for Cu, 2.30 for Mg and −1.61 for O. A line's dipole needn't follow from the mean Born charges, since their principal values run from 0.93 to 4.12 for Cu and from −2.45 to −0.95 for O.", "The remaining notes are on the crystal's structure and ground state.", "Another structure of this formula, one from the Materials Project in space group I4_1/a, lies 35 meV per atom below the crystal."]}, "run_times": {"this_property": ["r²SCAN DFPT Γ-point phonons, permittivity and Born charges with their ground state (14 atoms, 147 k-points, further k-points of its own for the field's response): 28 s on 16 vCPUs (AMD EPYC)."]}}